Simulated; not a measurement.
{"formula": "BaCaFeF7", "space_group": "P2/c", "property": "effective masses", "method": {"name": "r²SCAN+U without spin–orbit coupling or phonons, as the bare bands' conductivity masses, averaged over each edge's carriers at 300 K", "program": "The DFT code and BoltzTraP2 26.3.1"}, "notes": ["A carrier's mass is the harmonic mean over directions.", "The distance to the next band is the least at one k-point, among the states within 0.1 eV of the edge.", "The moments are held in their order, which a real crystal may have lost at 300 K. Another order, even of nearly the same energy, can halve or double a heavy mass.", "Values are capped at 50 mₑ. A heavier mass is only rough, and the interpolation's noise can make it far too light.", "These masses can depend strongly on the U, and with the same U two codes differed by a quarter in one of our tests. Real carriers in such a crystal may hop as small polarons, which are left out.", "The remaining notes are on the crystal's structure and ground state.", "In our tests on five chlorides and bromides, the gap in r²SCAN with a U was up to 1.5 eV too narrow. We have tested no fluoride, whose gap may be several eV too narrow.", "r²SCAN+U can choose the wrong magnetic order, or give one to a crystal that really has none."], "caution": "Some of these results are doubtful; see the notes after them.", "structure": {"cell": {"a": 5.428, "b": 5.435, "c": 19.715, "beta": 103.71}, "sites": [["Ba", "4g", 0.1785, 0.2398, 0.4309], ["Ca", "2e", 0, 0.6798, 0.25], ["Ca", "2f", 0.5, 0.2099, 0.25], ["Fe", "4g", 0.3244, 0.2265, 0.6193], ["F", "4g", 0.0035, 0.2846, 0.9439], ["F", "4g", 0.1496, 0.0207, 0.6777], ["F", "4g", 0.24, 0.3795, 0.3102], ["F", "4g", 0.2474, 0.4971, 0.6756], ["F", "4g", 0.3412, 0.0631, 0.0632], ["F", "4g", 0.3696, 0.1218, 0.8146], ["F", "4g", 0.4778, 0.4061, 0.5596]], "relaxed_in": "r²SCAN+U (U = 2.5 eV on Fe)", "starting_structure": "a guess, made by putting other elements into another crystal's structure, and relaxing or resizing it with learned potentials"}, "values": {"electron_mass_mₑ": "over 50", "electron_masses_by_direction_mₑ": {"along a": "over 50", "along b": "over 50", "normal to the ab plane": "over 50"}, "electron_density_of_states_mass_mₑ": "over 50", "conduction_bottom_at": "Γ", "distance_to_the_next_conduction_band_of_its_spin_eV": 0.0, "hole_mass_mₑ": 16, "hole_masses_by_direction_mₑ": {"along a": 6.4, "along b": 28, "normal to the ab plane": "over 50"}, "hole_density_of_states_mass_mₑ": 13, "effective_density_of_valence_states_at_300_K_per_cm3": 1.1e+21, "valence_top_at": "Γ", "distance_to_the_next_valence_band_of_its_spin_eV": 0.0}, "ground_state": {"method": "r²SCAN+U", "program": "dft", "energy_above_hull_meV_per_atom": 3, "magnetic_order": "antiferromagnetic"}, "notes_on_the_results": {"notes": ["Electrons, whose edge lies at Γ: 370 mₑ along a, 410 along b and 48000 normal to the ab plane, with a harmonic mean of 590. Their density-of-states mass, with all bands and valleys, is 55 mₑ. Two bands of one spin meet at the edge, to within 5 meV.", "Holes, whose edge lies at Γ: 6.37 mₑ along a, 28.0 along b and 3700 normal to the ab plane, with a harmonic mean of 15.5. Their density-of-states mass, with all bands and valleys, is 12.8 mₑ. Two bands of one spin meet at the edge, to within 5 meV."], "on_the_method": {"known_error": "We have no test on magnets or on bands as narrow as its electrons' and holes', whose masses depend strongly on the functional and the U, and whose real carriers often hop as small polarons."}}, "run_times": {"this_property": ["r²SCAN+U single point with band energies, 6 runs (40 atoms, 80 k-points, spin-polarised): from 92 s (bands at 33 k-points) to 5.3 min (bands at 160 k-points) on 16 vCPUs (AMD EPYC), summing to 23 min.", "BoltzTraP2, band interpolation and Boltzmann transport (40 atoms, 24 bands, 101 irreducible k-points): 8 s on 4 vCPUs (AMD EPYC).", "Together these used 6.0 vCPU-hours."]}}